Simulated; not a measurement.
{"formula": "EuTiO3", "space_group": "Pm-3m", "property": "orbital make-up of the electronic states", "method": {"name": "r²SCAN, with Löwdin's projections of the states", "program": "our DFT code", "known_error": "In our tests on 61 crystals, our DFT code and VASP agreed within 0.05 eV on a centre and 1 point on a share nine times in ten, but another choice of orbitals often changes a share by 10 to 60% of itself, and typically moves a centre by 0.1 eV, or by 0.3 for an early metal's d and 0.7 for a metal's p."}, "notes": ["Our DFT code projects the states on free atoms' orbitals, made orthogonal by Löwdin's method, and our own script averages over energy, so counts and shares are approximate.", "A shell's centre is the mean energy of the middle 80% of its filled states, over all its element's atoms, and its marks are the means around their 10% and 90% points. Its count includes its share of the bonds, so a formally empty shell has one too.", "What a shell has below the lowest energy that is counted, as in the 2s bands of N, O and F, is left out, so its count can be short.", "Energies are from the Fermi level, and states are counted down to −12 eV. A shell may have gaps between its marks, so its centre is a mean and needn't be a level. Weight in a distant band can pull a mark far out, and the centre too.", "Densities of states are of both spins, and are converged to about 5%, except beside narrow peaks and in dips. Those at the Fermi level are averaged over about 0.1 eV, so beside a steep edge they take in its tail.", "Most metals' empty p shells aren't projected on, so their neighbours' counts and shares take in part of that weight.", "The d shell of Eu is wide enough to take in part of the neighbours' states, so its weight in the filled states and at the Fermi level can be too high.", "These states are calculated without spin–orbit coupling, which would split Eu 4f.", "The remaining notes are on the crystal's structure and ground state.", "A real form can lie above another if it is made at high pressure or temperature. DFT can also misrank two forms, as r²SCAN puts rutile above anatase, and hcp Co above bcc.", "r²SCAN can make the volume of a compound of divalent Eu 5% too small.", "r²SCAN can choose the wrong magnetic order in a metal."], "caution": "Some of these results are doubtful; see the notes after them.", "structure": {"cell": {"a": 3.899}, "sites": [["Eu", "1a", 0, 0, 0], ["Ti", "1b", 0.5, 0.5, 0.5], ["O", "3c", 0, 0.5, 0.5]], "relaxed_in": "r²SCAN", "starting_structure": "a measured one from the Crystallography Open Database"}, "values": {"filled_shells": {"Eu 5d": {"electrons_per_atom": 0.8, "centre_eV": -5.35, "lower_mark_eV": -6.8, "upper_mark_eV": -3.6}, "Eu 4f": {"electrons_per_atom": 6.8, "centre_eV": -0.14, "lower_mark_eV": -0.2, "upper_mark_eV": -0.1}, "Ti 3d": {"electrons_per_atom": 2.0, "centre_eV": -5.82, "lower_mark_eV": -6.9, "upper_mark_eV": -1.9}, "O 2p": {"electrons_per_atom": 4.9, "centre_eV": -5.0, "lower_mark_eV": -6.8, "upper_mark_eV": -3.4}}, "states_at_the_fermi_level_per_eV_per_atom": 0.26, "mean_states_per_eV_per_atom_in_ranges_from_the_fermi_level": {"−1.5 to 0 eV": 0.93, "−0.3 to 0 eV": 4.67, "0 to 0.3 eV": 0.092, "0 to 1.5 eV": 0.32}, "shares_at_the_fermi_level_percent": {"Eu 4f": 93, "Ti 3d": 5, "O 2p": 2}, "states_at_the_fermi_level_per_eV_per_atom_of_its_element": {"Eu 5d": 0.004, "Eu 4f": 1.24, "Ti 3d": 0.06, "O 2p": 0.007}}, "ground_state": {"method": "r²SCAN", "program": "our DFT code", "energy_above_hull_meV_per_atom": 15, "magnetic_order": "antiferromagnetic", "kind_of_order_is_decided_in_this_method": false}, "notes_on_the_results": {"notes": ["Averaged over about 0.1 eV, the curve that gives the ranges' means has 2.052 at its own Fermi level, so the figures at the Fermi level depend much on how the states are smeared and sampled.", "Within 1.5 eV of the Fermi level the density of states, per eV and atom and averaged over about 0.1 eV, is highest (5.66) at −0.15 eV. It stays above half of that from −0.28 to −0.03 eV. Unaveraged, it is under 0.002, as in a gap or a very light band, from about −2.77 to −0.27 eV.", "The remaining notes are on the crystal's structure and ground state.", "The crystal lies 15 meV per atom above another structure of this formula, one built by analogy with a form of CaTiO₃, in space group Pnma.", "The magnetic order is undecided, since the lowest states are too close to rank with confidence.", "r²SCAN puts europium's filled 4f states too high, which often closes a gap. In that functional the crystal's electrons nearly fill whole bands, so the real one may well be a semiconductor."]}, "run_times": {"this_property": ["Our DFT code, r²SCAN single point with density of states (10 atoms, 8×8×8 k-mesh, 15×15×15 k-mesh for the density of states, spin-polarised): 24 s on 16 vCPUs (AMD EPYC)."]}}